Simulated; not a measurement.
{"formula": "CaZn2Br6·6H2O", "space_group": "C2/m", "property": "spin–orbit splittings at the band edges", "method": {"name": "r²SCAN with spin–orbit coupling", "program": "dft", "known_error": "In our tests on 11 semiconductors with no atom heavier than tellurium, r²SCAN's split-off energies were typically 5% under the measured ones (in Carrier and Wei, arXiv:cond-mat/0403409), while its gaps are usually too narrow, and its spin splittings have had only one test against measurement (Sakano et al., arXiv:1205.3005)."}, "notes": ["The bands, and so the gap, were made self-consistent with spin–orbit coupling, with no atom moved.", "The crystal has an inversion, which with time reversal keeps every level twofold, so no band's spins are split.", "The remaining notes are on the crystal's structure and ground state.", "In a crystal of molecules, the gap in r²SCAN+rVV10 was typically 35 to 45% narrower than by G₀W₀ in our tests."], "caution": "The crystal's structure or ground state is in some doubt; see the notes after the results.", "structure": {"cell": {"a": 13.158, "b": 10.424, "c": 13.333, "beta": 112.78}, "sites": [["Ca", "4i", 0.0483, 0, 0.2074], ["Zn", "4i", 0.2793, 0, 0.6569], ["Zn", "4i", 0.4594, 0, 0.1942], ["O", "4i", 0.1381, 0, 0.9136], ["O", "4i", 0.2392, 0, 0.3191], ["O", "8j", 0.0405, 0.1547, 0.3311], ["O", "8j", 0.1051, 0.1642, 0.121], ["H", "8j", 0.0285, 0.1812, 0.6647], ["H", "8j", 0.076, 0.2504, 0.1134], ["H", "8j", 0.0942, 0.1635, 0.4053], ["H", "8j", 0.182, 0.074, 0.9485], ["H", "8j", 0.1814, 0.1743, 0.129], ["H", "8j", 0.2189, 0.4248, 0.6456], ["Br", "4i", 0.3773, 0, 0.8574], ["Br", "4i", 0.4431, 0, 0.6087], ["Br", "8j", 0.1444, 0.3143, 0.8809], ["Br", "8j", 0.1778, 0.193, 0.5996]], "relaxed_in": "r²SCAN+rVV10", "starting_structure": "a calculated one from the Materials Project"}, "values": {"r²SCAN_gap_without_the_coupling_eV": 4.31, "r²SCAN_gap_with_the_coupling_eV": 4.23, "valence_top_at": "Γ", "conduction_bottom_at": "Γ", "valence_spin_splitting_meV": 0, "valence_spin_splitting_coefficient_α_eV_Å": 0, "conduction_spin_splitting_meV": 0, "conduction_spin_splitting_coefficient_α_eV_Å": 0}, "ground_state": {"method": "r²SCAN+rVV10", "program": "dft", "energy_above_hull_meV_per_atom": 12, "magnetic_order": "none"}, "notes_on_the_results": {"notes": ["Without the coupling, neither edge is a threefold level that lies clear of the other bands, so no split-off energy is given.", "The remaining notes are on the crystal's structure and ground state.", "The crystal's relaxation moved far from the starting structure."]}, "run_times": {"this_property": ["r²SCAN single point, 2 runs (54 atoms): 8 s (15 k-points) and 14 s (48 k-points) on 16 vCPUs (AMD EPYC).", "r²SCAN single point with band energies, 2 runs (54 atoms, 15 k-points): 7 s (bands at 5 k-points) and 20 s (bands at 41 k-points) on 16 vCPUs (AMD EPYC).", "r²SCAN+SOC single point with band energies (54 atoms, 15 k-points, with a search for the band edges over many further k-points): 29 s on 16 vCPUs (AMD EPYC).", "Together these used 21 vCPU-minutes."]}}